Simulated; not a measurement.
{"formula": "NiIrCu", "space_group": "Cmcm", "property": "magnetic ground state among collinear orders", "method": {"name": "r²SCAN", "program": "dft", "known_error": "On metals of V to Ni other than oxides and halides in our tests, it told rightly whether a magnet has a net moment or is an antiferromagnet in 82 of 96, made strong magnets' net moments 14% too large on average, and gave moments to 13 of 22 that have no magnetic order. Its competing phases and elements may have used any of our builds. Put on one zero, their energies agreed within 0.13 meV per atom in nine of ten, but about one magnetic run in fifty ended in another state."}, "notes": ["The moments are spins alone, and a site's is that within a sphere whose radius is about 0.4 of its atom's shortest bond.", "The values with spin–orbit coupling rest on a further run, with no atom moved and the spins started along c. All the others leave it out.", "Plain r²SCAN's moments in the antiferromagnetic metals that we tested were about right where the measured ones are large, but 1 to 2 μB too high where those are about 2 μB or less. Plain r²SCAN also gives moments, small or large, to many metals that have no magnetic order."], "caution": "Some of these results are doubtful; see the notes after them.", "structure": {"cell": {"a": 2.645, "b": 13.124, "c": 4.218}, "sites": [["Ni", "4c", 0, 0.1098, 0.25], ["Ir", "4c", 0, 0.4399, 0.25], ["Cu", "4c", 0, 0.7706, 0.25]], "relaxed_in": "r²SCAN", "starting_structure": "a calculated one from the Alexandria database"}, "values": {"magnetic_order": "antiferromagnetic", "kind_of_order_is_decided_in_this_method": false, "net_moment_μB_per_formula_unit": 0.0, "site_moments_μB": {"Ni": [0.47, -0.47], "Ir": [0.34, -0.34]}, "with_spin_orbit": {"sizes_of_spin_moments_μB": {"Ni": 0.39, "Ir": 0.29}}, "without_it_on_the_same_k_points": {"sizes_of_spin_moments_μB": {"Ni": 0.45, "Ir": 0.34}}, "list_of_orders": [{"order": "the ground state's order (spins opposed in none of the Ir–Ni pairs at 2.57 Å, none of the Ni–Ni pairs at 3.57 Å and all of the Ir–Ni pairs at 4.33 Å)", "energy_meV_per_magnetic_atom": -1.0}, {"order": "parallel spins", "energy_meV_per_magnetic_atom": 0}, {"order": "spins opposed in half of the Ir–Ni pairs at 2.57 Å, half of the Ni–Ni pairs at 3.57 Å and all of the Ir–Ni pairs at 4.33 Å (0.2 μB on Ir)", "energy_meV_per_magnetic_atom": 4.5}]}, "ground_state": {"method": "r²SCAN", "program": "dft", "energy_above_hull_meV_per_atom": 95}, "notes_on_the_results": {"notes": ["By their coarse meshes of k-points, the list's energies can be several meV off.", "The magnetic order is undecided, since the lowest states are too close to rank with confidence. One of them has a net moment of 0.8 μB per formula unit, and the values are for another. Spins are parallel out to 4.22 Å, and opposed in all of the Ir–Ni pairs at 4.33 Å and in half of the Ni–Ni pairs at 4.44 Å. DFT often gives a metal weak moments that the real one lacks, so this one's may not be real.", "This is the lowest state found from 22 collinear starts. The list's distances and energies, per Ni or Ir atom, are from rougher runs with fewer k-points, on the structure relaxed from parallel spins. With the two compared states relaxed and with the full k-points, this state lies 1.5 meV per Ni or Ir atom below parallel spins. The list leaves out further states, from +7.8 up."]}}